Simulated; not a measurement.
{"formula": "BaMg2As2", "space_group": "P-3m1", "property": "shifts of the vibrations at Γ with pressure", "method": {"name": "harmonic modes at Γ, from force constants by displacements in r²SCAN+rVV10, in cells with 2% less and more volume, with the shape and atoms relaxed", "program": "The DFT code, with our own scripts for the modes and their slopes", "known_error": "In our tests on 14 insulators without moments, half of 62 measured slopes, all under 10 cm⁻¹ per GPa, were met within 0.4, and nine in ten within 1.1."}, "notes": ["A Grüneisen parameter is −d ln ν/d ln V, and a slope is that times the frequency over the bulk modulus, both at zero pressure and 0 K.", "In our tests, two codes' Grüneisen parameters differed by up to 0.15 for lines above 170 cm⁻¹, and mostly by up to 0.4 for those from 90 to 150, and none under 90 was compared. For a line near 90 cm⁻¹ that pressure softens fast, they were −5.9 and −4.4.", "Polar modes are taken at their transverse frequencies.", "The remaining notes are on the crystal's structure and ground state.", "The gap in r²SCAN+rVV10 is typically 20 to 30% too narrow, by our tests."], "values": {"highest_mode_slope_cm-1_per_GPa": 4.5, "highest_mode_gruneisen_parameter": 0.82, "least_gruneisen_parameter_of_modes_from_50_cm-1": 0.82, "modes": [{"frequency_cm-1": 94, "symmetry": "Eu", "allowed_in": "infrared", "gruneisen_parameter": 1.9, "slope_cm-1_per_GPa": 3.5, "kinetic_energy_and_motion": "Ba 59%, As 30%"}, {"frequency_cm-1": 105, "symmetry": "Eg", "allowed_in": "Raman", "gruneisen_parameter": 0.9, "slope_cm-1_per_GPa": 1.9, "kinetic_energy_and_motion": "As 86%"}, {"frequency_cm-1": 125, "symmetry": "A2u", "allowed_in": "infrared", "gruneisen_parameter": 1.9, "slope_cm-1_per_GPa": 4.7, "kinetic_energy_and_motion": "Ba 56%, As 44%"}, {"frequency_cm-1": 171, "symmetry": "A1g", "allowed_in": "Raman", "gruneisen_parameter": 0.92, "slope_cm-1_per_GPa": 3.1, "kinetic_energy_and_motion": "As 99%"}, {"frequency_cm-1": 238, "symmetry": "Eu", "allowed_in": "infrared", "gruneisen_parameter": 1.59, "slope_cm-1_per_GPa": 7.4, "kinetic_energy_and_motion": "Mg 74%, As 26%; stretches Mg–As"}, {"frequency_cm-1": 252, "symmetry": "A1g", "allowed_in": "Raman", "gruneisen_parameter": 1.17, "slope_cm-1_per_GPa": 5.8, "kinetic_energy_and_motion": "Mg 99%; stretches Mg–As"}, {"frequency_cm-1": 258, "symmetry": "Eg", "allowed_in": "Raman", "gruneisen_parameter": 1.56, "slope_cm-1_per_GPa": 7.9, "kinetic_energy_and_motion": "Mg 86%; stretches Mg–As"}, {"frequency_cm-1": 276, "symmetry": "A2u", "allowed_in": "infrared", "gruneisen_parameter": 0.82, "slope_cm-1_per_GPa": 4.5, "kinetic_energy_and_motion": "Mg 85%; stretches Mg–As"}], "bulk_modulus_GPa": 51, "percent_change_of_axes_for_1_percent_of_volume": {"a": 0.34, "c": 0.32}}, "structure": {"cell": {"a": 4.47, "c": 7.723}, "sites": [["Ba", "1a", 0, 0, 0], ["Mg", "2d", "1/3", "2/3", 0.3772], ["As", "2d", "1/3", "2/3", 0.7265]], "relaxed_in": "r²SCAN+rVV10", "starting_structure": "a calculated one from the Materials Project"}, "ground_state": {"method": "r²SCAN+rVV10", "program": "dft", "energy_above_hull_meV_per_atom": 0, "magnetic_order": "none"}, "notes_on_the_results": {"notes": ["A separate calculation of its harmonic spectrum, by frozen waves, found no imaginary mode at its own wavevectors."]}, "run_times": {"this_property": ["r²SCAN+rVV10 relaxation in a fixed cell, 5 runs (5 atoms, 375 k-points): from 7 s (1 step) to 17 s (3 steps) on 16 vCPUs, summing to 60 s.", "r²SCAN+rVV10 finite-difference Γ-point phonons with their ground state, 3 runs (5 atoms, 144 k-points): 40 to 58 s each on 16 vCPUs, summing to 2.4 min.", "Together these used 54 vCPU-minutes."]}}